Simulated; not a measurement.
{"formula": "CsAg3Cl4", "space_group": "Cmmm", "property": "relaxed structure and formation energy", "method": {"name": "r²SCAN+rVV10", "program": "dft"}, "notes": ["A learned potential took the relaxation's first steps, and DFT finished it. No distortion of lower symmetry was looked for, except any that an order of spins or orbitals brings, so the crystal may be unstable against one.", "The hull is built from a list of measured and predicted phases of these elements, in the same method. Most of those were relaxed by a learned potential and then loosely by DFT, which in a few left the potential's cell as it was.", "In our tests the cohesive energies of 22 transition metals missed by 0.4 eV per atom on average, and a compound carries its elements' errors in proportion.", "A label such as Ag1 counts that element's sites, in the structure's order.", "The formation energy is relative to bcc Cs, fcc Ag and Cl₂ molecules.", "Our list of phases has no other structure of this formula, so none was compared.", "r²SCAN+rVV10 puts Cu's and Ag's filled d levels too high, so such a compound's gap is typically 1 to 2 eV too narrow, and can close."], "values": {"formation_energy_eV_per_atom": -0.965, "energy_above_hull_meV_per_atom": 130, "cohesive_energy_eV_per_atom": 2.91, "band_gap_eV": 1.3, "gap_is_direct": false, "least_direct_gap_eV": 1.48, "density_g_per_cm3": 4.4, "volume_Å3_per_atom": 28.23, "magnetic_order": "none", "dimensions_of_bonding": 3, "is_polar": false, "nearest_neighbours_Å": {"Ag–Cl": 2.62, "Cs–Cl": 3.42}, "neighbours": {"Cs": "8 Cl at 3.42 Å [CsCl₈ cube]", "Ag1": "4 Cl at 2.63 Å [AgCl₄ square, angles 85 to 95°]", "Ag2": "4 Cl at 2.62 Å [AgCl₄ square, angles 86 to 99°]", "Cl": "3 Ag (2 at 2.62 and 1 at 2.63 Å) and 2 Cs at 3.42 Å"}, "shortest_distances_of_other_pairs_Å": {"Ag–Ag": 3.78, "Cs–Cs": 4.0}, "lowest_mixture_of_other_formulas": [{"formula": "AgCl", "space_group": "Fm-3m", "share_of_atoms": 0.5, "formation_energy_eV_per_atom": -0.673, "structure_is_from": "the Materials Project"}, {"formula": "CsAgCl2", "space_group": "Cmcm", "share_of_atoms": 0.5, "formation_energy_eV_per_atom": -1.518, "structure_is_from": "the Materials Project"}], "energy_above_that_mixture_meV_per_atom": 130}, "structure": {"cell": {"a": 7.552, "b": 14.961, "c": 3.997}, "sites": [["Cs", "2a", 0, 0, 0], ["Ag", "2c", 0.5, 0, 0.5], ["Ag", "4j", 0, 0.2427, 0.5], ["Cl", "8q", 0.2365, 0.3708, 0.5]], "relaxed_in": "r²SCAN+rVV10", "before_relaxation": {"source": "a calculated one from the Alexandria database", "space_group": "Cmmm", "cell": {"a": 7.555, "b": 15.068, "c": 4.755}, "sites": [["Cs", "2a", 0, 0, 0], ["Ag", "2c", 0.5, 0, 0.5], ["Ag", "4j", 0, 0.2476, 0.5], ["Cl", "8q", 0.2444, 0.3735, 0.5]]}}, "notes_on_the_results": {"notes": ["Through its 4 Cl, Ag1 shares edges with 2 Ag, and corners with 4 Ag (Ag–Cl–Ag 173°). Through its 4 Cl, Ag2 shares edges with 3 Ag, and corners with 2 Ag (Ag–Cl–Ag 173°). That count leaves out Cs.", "No moments survive from a start with parallel spins.", "The band gap is indirect, from the zone-boundary point k = (0, 1, 0.5) to Γ. The least direct gap lies at Γ. Here k is in the reciprocal axes of the conventional cell."], "on_the_method": {"known_error": "On compounds with a large volume per atom in our tests, it missed measured formation enthalpies by 0.06 eV per atom and volumes by 1.7% on average. Its competing phases and elements may have used any of our builds. Put on one zero, their energies agreed within 0.13 meV per atom in nine of ten, but about one magnetic run in fifty ended in another state."}}, "run_times": {"relaxation_and_ground_state": ["The learned potential PET-MAD, first guess at the structure, which DFT may not use (8 atoms): 8 s on 4 vCPUs (AMD EPYC).", "r²SCAN+rVV10 single point, 2 runs (8 atoms): 12 s (168 k-points) and 20 s (54 k-points, spin-polarised) on 4 vCPUs (Intel Xeon).", "r²SCAN+rVV10 relaxation, 2 runs (8 atoms, 54 k-points): 12 s (2 steps) and 17 s (7 steps) on 4 vCPUs (Intel Xeon).", "r²SCAN+rVV10 single point with band energies, 2 runs (8 atoms, 54 k-points): 11 s (bands at 15 k-points) and 28 s (bands at 64 k-points) on 4 vCPUs (Intel Xeon).", "Together these used 7.2 vCPU-minutes."]}}